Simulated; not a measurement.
{"formula": "Ba3Ge2Si", "space_group": "Pnma", "property": "Bader charges", "method": {"name": "r²SCAN, with Bader's analysis of the density", "program": "our DFT code", "known_error": "In our tests on over 100 crystals, our DFT code's and VASP's mean charges of an element differed by 0.01 e in the median, and by about 0.3 e at most, in perchlorates, where our DFT code's match a calculation with all the electrons."}, "notes": ["Sites are numbered by element in the order of the structure's list, and are given only where an element's atoms differ by 0.05 e or more.", "A Bader charge is not an oxidation state: in a salt it's usually smaller, and in an alloy it also counts how the atoms share the space.", "Our own script averages the atoms' charges, and gives any maximum of the density on a bond between two like atoms of a non-metal or metalloid to those atoms.", "Electrons between the atoms, as in an electride, count as an atom's unless the density has a maximum there."], "structure": {"cell": {"a": 13.24, "b": 4.534, "c": 13.43}, "sites": [["Ba", "4c", 0.0871, 0.25, 0.116], ["Ba", "4c", 0.1868, 0.25, 0.7969], ["Ba", "4c", 0.392, 0.25, 0.0517], ["Ge", "4c", 0.2857, 0.25, 0.4813], ["Ge", "4c", 0.4468, 0.25, 0.815], ["Si", "4c", 0.1488, 0.25, 0.3565]], "relaxed_in": "r²SCAN", "starting_structure": "a calculated one from the Alexandria database"}, "values": {"mean_charges_e": {"Ba": 1.13, "Ge": -1.33, "Si": -0.73}, "charges_of_unlike_sites_e": {"Ge1": -1.51, "Ge2": -1.15}, "mean_basin_volumes_Å3": {"Ba": 32.2, "Ge": 38.8, "Si": 27.2}}, "ground_state": {"method": "r²SCAN", "program": "our DFT code", "energy_above_hull_meV_per_atom": 73, "magnetic_order": "none"}, "run_times": {"this_property": ["Our DFT code, r²SCAN single point with Bader charges (24 atoms, 108 k-points): 21 s on 16 vCPUs (AMD EPYC)."]}}